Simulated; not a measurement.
{"formula": "Ti2Fe2Pt2GaAl", "space_group": "P-4m2", "property": "a calculation that gave no result", "of": {"calculation": "magnetocrystalline anisotropy", "settings": {"functional": "r2SCAN", "self-consistent": false}}, "method": {"name": "magnetocrystalline anisotropy, for the crystal as relaxed in r²SCAN", "program": "dft"}, "notes": ["The remaining notes are on the crystal's structure and ground state.", "r²SCAN puts the magnetic metals Cr, Fe and Co too low in energy beside many of their compounds, so one that has been made can seem unstable, most of all where that element is among its competing phases.", "r²SCAN can give a metal moments that are too large, or that the real one lacks, and can choose the wrong order."], "caution": "The crystal's structure or ground state is in some doubt; see the notes after the results.", "structure": {"cell": {"a": 4.293, "c": 6.058}, "sites": [["Ti", "1a", 0, 0, 0], ["Ti", "1c", 0.5, 0.5, 0.5], ["Fe", "2g", 0, 0.5, 0.2476], ["Pt", "2g", 0, 0.5, 0.7448], ["Ga", "1b", 0.5, 0.5, 0], ["Al", "1d", 0, 0, 0.5]], "relaxed_in": "r²SCAN", "starting_structure": "a calculated one from the Open Quantum Materials Database"}, "ground_state": {"method": "r²SCAN", "program": "dft", "energy_above_hull_meV_per_atom": 22, "magnetic_order": "antiferromagnetic"}, "notes_on_the_results": {"notes": ["The anisotropy is not settled, since the spins' response to spin–orbit coupling comes out unstable. An unstable response may be the method's fault, or the calculated collinear order may be no minimum.", "The remaining notes are on the crystal's structure and ground state.", "In its magnetic order, a distortion strains the crystal by up to 0.3%, which is averaged out in the structure that is given."]}, "run_times": {"this_calculation": ["r²SCAN single point with force-theorem magnetic anisotropy, stopped by an error, 3 runs (16 atoms, 216 k-points, spin-polarised): 2.2 to 4.6 min each on 16 vCPUs (AMD EPYC), summing to 9.3 min."]}}